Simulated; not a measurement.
{"formula": "Sc5Ir3", "space_group": "C2/m", "property": "Mössbauer parameters", "of": {"nucleus": "193Ir"}, "method": {"name": "r²SCAN", "program": "dft", "known_error": "These runs use's own PAW data, which differ from the ground state's."}, "notes": ["Spin–orbit coupling is left out, which can move the gradients at and beside Ir. In our tests it moved some heavy elements' by next to nothing, and Bi's in Bi₂Se₃ by over half."], "structure": {"cell": {"a": 5.859, "b": 14.576, "c": 7.437, "beta": 103.71}, "sites": [["Sc", "4i", 0.2478, 0, 0.4914], ["Sc", "8j", 0.1592, 0.3168, 0.707], ["Sc", "8j", 0.2033, 0.1067, 0.865], ["Ir", "4g", 0, 0.2504, 0], ["Ir", "4h", 0, 0.1573, 0.5], ["Ir", "4i", 0.4256, 0, 0.1853]], "relaxed_in": "r²SCAN", "starting_structure": "a calculated one from the Alexandria database"}, "values": {"sites": {"Ir1": {"isomer_shift_mm_per_s": 2.35, "quadrupole_splitting_mm_per_s": -5.48, "Vzz_1e21_V_per_m2": -35.6, "asymmetry": 0.03, "Vzz_axis": "towards a neighbouring Ir"}, "Ir2": {"isomer_shift_mm_per_s": 2.63, "quadrupole_splitting_mm_per_s": -1.38, "Vzz_1e21_V_per_m2": -8.88, "asymmetry": 0.19, "Vzz_axis": "at 58° to its shortest bond (to Sc)"}, "Ir3": {"isomer_shift_mm_per_s": 2.29, "quadrupole_splitting_mm_per_s": 2.66, "Vzz_1e21_V_per_m2": 16.2, "asymmetry": 0.63, "Vzz_axis": "along b"}}, "mean_isomer_shift_mm_per_s": 2.42}, "ground_state": {"method": "r²SCAN", "program": "dft", "energy_above_hull_meV_per_atom": 29, "magnetic_order": "none"}, "notes_on_the_results": {"notes": ["The parameters are for atoms at rest. Velocities are for the γ ray of 73 keV. The splitting has the sign of eQVzz, for the ground level's tabulated quadrupole moment Q of +751 mb (Stone, IAEA, INDC(NDS)-0833, 2021). A site's number counts its element's sites in the structure's order.", "By Löwdin's projections in the DFT code, Ir1's d orbitals hold 8.18 electrons, and dxy + dx²−y² − (dxz + dyz)/2 − dz² is +0.13, with z along the axis of Vzz; Ir2's d orbitals hold 8.26 electrons, and dxy + dx²−y² − (dxz + dyz)/2 − dz² is 0.00, with z along the axis of Vzz; Ir3's d orbitals hold 8.21 electrons, and dxy + dx²−y² − (dxz + dyz)/2 − dz² is −0.02, with z along the axis of Vzz. These counts move charge from anions to cations, so they compare only between sites with like neighbours, and to about 0.03 electron. A positive imbalance makes Vzz more positive, but uneven p orbitals, which aren't counted, often outweigh it.", "The isomer shift is against Ir metal, from the density at the nucleus by a straight line that is fitted to the measured shifts of 7 sites. So few sites make the known error itself unsure, and five of them are complex ions, which we calculated in salts of our own choice.", "The remaining notes are on the crystal's structure and ground state.", "Another structure of this formula, one built by analogy with a form of Y₅Ir₃, in space group P4/ncc, lies 14 meV per atom below the crystal."]}, "run_times": {"this_property": ["r²SCAN single point with electric field gradients (16 atoms, 756 k-points): 61 s on 16 vCPUs (Intel Xeon).", "r²SCAN single point with electric field gradients on a coarser k-mesh as a check (16 atoms, 324 k-points): 3.4 min on 4 vCPUs (Intel Xeon).", "r²SCAN single point (16 atoms, 324 k-points): 32 s on 16 vCPUs (Intel Xeon).", "Together these used 39 vCPU-minutes."]}}